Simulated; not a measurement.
{"formula": "Sr2AuO2F", "space_group": "R-3m", "property": "relaxed structure and formation energy", "method": {"name": "r²SCAN", "program": "dft", "known_error": "On oxides and halides in our tests, it missed measured formation enthalpies by 0.07 eV per atom and volumes by 1% on average. Its competing phases and elements may have used any of our builds. Put on one zero, their energies agreed within 0.13 meV per atom in nine of ten, but about one magnetic run in fifty ended in another state."}, "notes": ["The values with spin–orbit coupling rest on a further run, with no atom moved. All the others leave it out.", "The hull is built from a list of measured and predicted phases of these elements, in the same method. Most of those were relaxed by a learned potential and then loosely by DFT, which in a few left the potential's cell as it was.", "In our tests the cohesive energies of 22 transition metals missed by 0.4 eV per atom on average, and a compound carries its elements' errors in proportion.", "The formation energy is relative to fcc Sr (ferromagnetic in r²SCAN, unlike the real metal; the moments lower that metal by about 8 meV per Sr atom), fcc Au, O₂ molecules and F₂ molecules.", "Our list of phases has no other structure of this formula, so none was compared.", "In our tests on compounds of Rh, Ir, Pd, Pt or Au with oxygen or a halogen, the gap in r²SCAN was typically 30 to 50% narrower than HSE06's, which may itself be too wide.", "With spin–orbit coupling a gap in r²SCAN is usually too narrow, so it needn't be nearer the real one than the gap without."], "values": {"formation_energy_eV_per_atom": -2.554, "energy_above_hull_meV_per_atom": 84, "cohesive_energy_eV_per_atom": 4.82, "band_gap_eV": 2.96, "gap_is_direct": false, "least_direct_gap_eV": 2.97, "density_g_per_cm3": 6.14, "volume_Å3_per_atom": 19.08, "magnetic_order": "none", "formation_energy_with_spin_orbit_eV_per_atom": -2.551, "band_gap_with_spin_orbit_eV": 2.8, "least_direct_gap_with_spin_orbit_eV": 2.82, "dimensions_of_bonding": 3, "is_polar": false, "nearest_neighbours_Å": {"Au–O": 2.01, "Sr–O": 2.38, "Sr–F": 2.78}, "neighbours": {"Sr": "3 O at 2.38 Å and 3 F at 2.78 Å", "Au": "2 O at 2.01 Å (180° apart)", "O": "1 Au at 2.01 Å and 3 Sr at 2.38 Å", "F": "6 Sr at 2.78 Å"}, "shortest_distances_of_other_pairs_Å": {"Sr–Au": 3.47, "Sr–Sr": 3.87, "Au–Au": 3.99}, "lowest_mixture_of_other_formulas": [{"formula": "Sr5Au2O8", "space_group": "I4/mmm", "share_of_atoms": 0.417, "formation_energy_eV_per_atom": -2.2, "structure_is_from": "the Materials Project"}, {"formula": "SrF2", "space_group": "Fm-3m", "share_of_atoms": 0.25, "formation_energy_eV_per_atom": -4.24, "structure_is_from": "the Materials Project"}, {"formula": "SrO", "space_group": "Fm-3m", "share_of_atoms": 0.222, "formation_energy_eV_per_atom": -2.976, "structure_is_from": "the Materials Project"}, {"formula": "Au", "share_of_atoms": 0.111}], "energy_above_that_mixture_meV_per_atom": 84}, "structure": {"cell": {"a": 3.995, "c": 24.857}, "sites": [["Sr", "6c", 0, 0, 0.2292], ["Au", "3a", 0, 0, 0], ["O", "6c", 0, 0, 0.0807], ["F", "3b", 0, 0, 0.5]], "relaxed_in": "r²SCAN", "before_relaxation": {"source": "a guess, made by putting other elements into a structure that a learned potential had relaxed, and scaling its cell", "space_group": "R-3m", "cell": {"a": 3.796, "c": 28.145}, "sites": [["Sr", "6c", 0, 0, 0.2407], ["Au", "3a", 0, 0, 0], ["O", "6c", 0, 0, 0.0723], ["F", "3b", 0, 0, 0.5]]}}, "notes_on_the_results": {"notes": ["DFT reaches this structure both by itself and after a learned potential has taken the relaxation's first steps. No distortion of lower symmetry was looked for, except any that an order of spins or orbitals brings, so the crystal may be unstable against one.", "Through its 3 O and 3 F, Sr shares edges with 9 Sr, and corners with 3 Sr (Sr–F–Sr 180°). That count leaves out Au.", "No moments survive from a start with parallel spins.", "The band gap is indirect, from the zone-boundary point k = (0.5, 0, 0.5) to the zone-boundary point k = (0, 0.5, 1). The least direct gap lies at the zone-boundary point k = (0, 0.5, 1). Here k is in the reciprocal axes of the conventional cell."]}, "run_times": {"relaxation_and_ground_state": ["The learned potential PET-MAD, first guess at the structure, which DFT may not use (6 atoms): 17 s on 4 vCPUs (AMD EPYC).", "r²SCAN single point, 4 runs (6 atoms): from 7 s (64 k-points) to 11 s (392 k-points) on 4 vCPUs (AMD EPYC), summing to 38 s.", "r²SCAN relaxation, 3 runs (6 atoms): from 7 s (64 k-points, 2 steps) to 10 s (64 k-points, 6 steps) on 4 vCPUs (AMD EPYC), summing to 27 s.", "r²SCAN single point with band energies, 2 runs (6 atoms, 100 k-points): 8 s (bands at 15 k-points) and 9 s (bands at 60 k-points) on 4 vCPUs (AMD EPYC).", "r²SCAN+SOC single point with band energies (6 atoms, 64 k-points, bands at 7 k-points): 8 s on 4 vCPUs (AMD EPYC).", "r²SCAN+SOC single point with band energies (6 atoms, 64 k-points, with a search for the band edges over many further k-points): 7 s on 16 vCPUs (AMD EPYC).", "Together these used 9.0 vCPU-minutes."]}}